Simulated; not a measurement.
{"material": "amorphous Ti₀.₈Al₀.₂O₁.₉ on monolayer MoSe₂", "family": "amorphous insulators on monolayer channels", "design": {"channel": "MoSe2", "host": "Ti", "guest": "Al", "share": 0.2, "nitrogen": 0}, "what": "one periodic stack of amorphous Ti₀.₈Al₀.₂O₁.₉ and monolayer MoSe₂, with two interfaces", "formula": "Al8Mo12Ti32H8O80Se24", "method": "A stack is periodic, with one perfect trigonal prismatic sheet of 12 formula units between the two faces of a film of the insulator. The film was melted and quenched alone by the learned potential PET-MAD, with every mass set to 25 u, and four hydrogens on each face, which extra anions balance (two H₂O in an oxide). Restraints kept it within 21 Å, the anions apart, and each hydrogen on an anion near its face. That potential, with D3's dispersion, laid the sheet on the film and set the stack's height. Then r²SCAN+rVV10 relaxed its atoms for up to about eight steps at Γ, and r²SCAN at one other k-point lined up the sheet and the film's middle by the potentials at their atoms. The insulator's edges are medians over 6 cells of the glass alone, which PET-MAD quenched and r²SCAN relaxed. They are from PBE0 with 1/ε∞ of exact exchange, in one snapshot of PET-MAD's zero-point and 300 K vibrations. The sheet is cut from the 2H crystal, as r²SCAN+rVV10 relaxes that. Its edges are the free sheet's in HSE06, each moved as spin–orbit coupling moves r²SCAN's. The code is our DFT code, but for the crystal, the spin–orbit shifts and the glass's ε∞, which are VASP's.", "check_against_measurements": {"summary": "This method failed its check, against 20 barriers for holes by photoemission on MoS₂ and WS₂ of one or more layers. A change of insulator was 1.31 eV off (root mean square), where 0.5 was allowed and predicting no change gives 1.28. The values were 1.0 eV off, and the worst, one each of TiO₂ and ZnO, 2.5 eV. Three changes of channel on silica were 0.95 eV off, against 0.57. Six conduction edges by internal photoemission were from 0.4 eV too low to 1.4 eV too high. These figures are from before hydrogen was tethered to the anions in the melt. The channel's gap, which the barrier for electrons subtracts, is unchecked, as are the density, the permittivity and the bonds.", "properties": {}}, "caveats": ["The barriers rest on the dipoles of the film's faces, which the potential and the assumed amount of hydrogen set, and the standard errors leave that out. The potential feels no long-range field, and nothing keeps a film unpolarised. So a stack's barriers are for the film's middle, between faces whose own can differ by 2 eV. An insulator that is grown on a sheet may meet it quite differently, and its screening of the sheet's gap isn't included.", "A stack has a gap if r²SCAN gives it over 0.3 eV at its one k-point. The others are averaged in, and the mean is unsound if they are the majority.", "By our own rule, a cell is partly crystallised if its cations' strongest Bragg peak is over half a perfect crystal's. Glassy ones have 0.15 to 0.4 of it, and some lie between.", "The hybrid's gaps of these glasses can miss those of real films by about 2 eV either way. Silica's is 9.9 eV against a measured 8.9 (Afanas'ev and Stesmans, 2000).", "The quick quench leaves defects in some films, such as molecules of water, or silicon with under four anions."], "this_stack": {"electron_barrier_ev": 0.064, "hole_barrier_ev": 2.855, "r2scan_gap_at_one_k_point_ev": 1.095}, "mean_of_all_stacks": {"electron_barrier_ev": 0.104, "hole_barrier_ev": 2.815, "percent_with_a_gap": 100.0}, "partly_crystallised": false, "strongest_bragg_peak_of_the_cations": 0.213, "closest_pair_across_without_hydrogen": {"atoms": "Se–O", "angstrom": 2.95}, "hydrogens_on_no_anion": 0, "oxygens_with_two_or_more_hydrogens": 1, "quench_ps": 15.0, "structure_from_learned_potential": {"lattice_angstrom": [[11.46, 0.0, 0.0], [-5.73, 9.924, 0.0], [0.0, 0.0, 23.639]], "sites_fractional": [["Mo", 0.1662, 0.671, 0.068], ["Se", 0.8336, 0.3344, 0.9976], ["Se", 0.8317, 0.3355, 0.138], ["Mo", 0.3325, 0.0019, 0.0674], ["Se", 0.9997, 0.6691, 0.9973], ["Se", 0.9985, 0.668, 0.1378], ["Mo", 0.1654, 0.1681, 0.0681], ["Se", 0.8334, 0.8367, 0.9977], ["Se", 0.8318, 0.8336, 0.138], ["Mo", 0.3336, 0.5027, 0.0679], ["Se", 0.9972, 0.1668, 0.9995], ["Se", 0.9993, 0.1692, 0.1391], ["Mo", 0.4996, 0.8358, 0.0677], ["Se", 0.1656, 0.5029, 0.9992], ["Se", 0.1663, 0.5039, 0.1371], ["Mo", 0.4992, 0.3347, 0.0668], ["Se", 0.1651, 0.0021, 0.9976], ["Se", 0.1658, 0.0014, 0.1377], ["Mo", 0.6666, 0.6687, 0.0672], ["Se", 0.3308, 0.3349, 0.9974], ["Se", 0.334, 0.3358, 0.137], ["Mo", 0.8323, 0.0011, 0.0691], ["Se", 0.4993, 0.6687, 0.9973], ["Se", 0.5007, 0.6694, 0.1371], ["Mo", 0.666, 0.1688, 0.0678], ["Se", 0.3328, 0.8356, 0.9975], ["Se", 0.3335, 0.8366, 0.1376], ["Mo", 0.8331, 0.5017, 0.0671], ["Se", 0.4996, 0.168, 0.9973], ["Se", 0.4988, 0.169, 0.1372], ["Mo", 0.9989, 0.8347, 0.0678], ["Se", 0.6666, 0.502, 0.9969], ["Se", 0.6659, 0.501, 0.1362], ["Mo", 0.998, 0.3347, 0.0685], ["Se", 0.6674, 0.0023, 0.9982], ["Se", 0.6648, 0.0019, 0.1382], ["O", 0.9655, 0.0446, 0.8634], ["Ti", 0.7133, 0.0983, 0.6167], ["Al", 0.2306, 0.9314, 0.4377], ["O", 0.4167, 0.4631, 0.8158], ["O", 0.2481, 0.7067, 0.689], ["O", 0.6552, 0.3985, 0.6474], ["O", 0.9313, 0.1633, 0.6595], ["O", 0.3981, 0.2383, 0.7662], ["O", 0.3055, 0.9872, 0.573], ["O", 0.2695, 0.5059, 0.6252], ["Ti", 0.1583, 0.2626, 0.4381], ["O", 0.0545, 0.3304, 0.898], ["Ti", 0.9284, 0.8853, 0.4392], ["O", 0.2795, 0.3507, 0.3816], ["O", 0.6984, 0.981, 0.4319], ["Ti", 0.3146, 0.3505, 0.76], ["Ti", 0.4569, 0.6009, 0.536], ["O", 0.6063, 0.551, 0.2596], ["O", 0.2652, 0.2294, 0.4782], ["Ti", 0.8714, 0.6219, 0.7634], ["Ti", 0.8651, 0.3591, 0.7625], ["Ti", 0.7187, 0.8334, 0.5722], ["O", 0.5572, 0.3403, 0.419], ["O", 0.4387, 0.5002, 0.4748], ["Ti", 0.7213, 0.411, 0.3868], ["O", 0.5542, 0.0629, 0.5959], ["O", 0.3168, 0.526, 0.7277], ["Ti", 0.9877, 0.6765, 0.5251], ["O", 0.8896, 0.4818, 0.8104], ["Ti", 0.7757, 0.3211, 0.512], ["Ti", 0.2358, 0.6903, 0.4642], ["Al", 0.5784, 0.0437, 0.7492], ["O", 0.8599, 0.9265, 0.5077], ["O", 0.8437, 0.428, 0.4441], ["O", 0.7869, 0.7237, 0.5809], ["O", 0.3727, 0.0765, 0.4637], ["Ti", 0.142, 0.4635, 0.5558], ["Ti", 0.9815, 0.9447, 0.8089], ["O", 0.8321, 0.5013, 0.5535], ["Ti", 0.4611, 0.04, 0.527], ["O", 0.0979, 0.9496, 0.415], ["O", 0.0847, 0.283, 0.5674], ["Ti", 0.1007, 0.1845, 0.6216], ["Ti", 0.3987, 0.5269, 0.3999], ["O", 0.9831, 0.1016, 0.4376], ["Ti", 0.8394, 0.0735, 0.4816], ["O", 0.8893, 0.7555, 0.8123], ["Ti", 0.1622, 0.5294, 0.677], ["Ti", 0.4742, 0.3284, 0.6066], ["O", 0.8994, 0.7562, 0.2763], ["O", 0.8936, 0.2638, 0.4944], ["O", 0.0409, 0.491, 0.6166], ["O", 0.3971, 0.9729, 0.76], ["O", 0.0615, 0.5483, 0.51], ["O", 0.8911, 0.7248, 0.6993], ["O", 0.6354, 0.9404, 0.7811], ["O", 0.749, 0.0223, 0.5574], ["Al", 0.24, 0.8266, 0.7283], ["Al", 0.0119, 0.4283, 0.4434], ["O", 0.792, 0.2832, 0.5979], ["O", 0.0336, 0.4033, 0.274], ["Ti", 0.7185, 0.9297, 0.3406], ["Al", 0.4285, 0.2532, 0.4693], ["O", 0.4597, 0.4243, 0.6951], ["Ti", 0.0013, 0.2028, 0.7292], ["O", 0.8959, 0.2172, 0.7939], ["Ti", 0.5739, 0.3435, 0.7205], ["O", 0.2621, 0.7149, 0.2787], ["O", 0.806, 0.8422, 0.3813], ["Al", 0.3009, 0.0631, 0.7585], ["Ti", 0.9197, 0.8164, 0.634], ["Ti", 0.2618, 0.0548, 0.6286], ["O", 0.0198, 0.7512, 0.5945], ["O", 0.909, 0.7308, 0.4748], ["O", 0.66, 0.2288, 0.7477], ["O", 0.7929, 0.8944, 0.6455], ["O", 0.8834, 0.4861, 0.7038], ["O", 0.5039, 0.2824, 0.539], ["O", 0.0633, 0.0043, 0.6222], ["O", 0.7737, 0.5685, 0.3527], ["O", 0.3046, 0.5712, 0.3414], ["O", 0.4439, 0.8899, 0.4973], ["O", 0.7584, 0.3155, 0.3343], ["Ti", 0.3549, 0.7628, 0.3479], ["Ti", 0.7024, 0.6674, 0.3188], ["O", 0.4822, 0.4925, 0.5919], ["O", 0.5857, 0.7132, 0.7131], ["O", 0.5387, 0.7219, 0.6064], ["O", 0.1488, 0.4024, 0.4734], ["O", 0.1022, 0.729, 0.7742], ["O", 0.4033, 0.7033, 0.4255], ["Al", 0.5452, 0.845, 0.4578], ["O", 0.631, 0.1726, 0.4943], ["O", 0.1285, 0.5887, 0.41], ["O", 0.1694, 0.2469, 0.6948], ["O", 0.2907, 0.8444, 0.3959], ["O", 0.2782, 0.2216, 0.6013], ["Ti", 0.8968, 0.2815, 0.3217], ["O", 0.556, 0.6026, 0.3666], ["O", 0.8218, 0.097, 0.3126], ["O", 0.1586, 0.0004, 0.8021], ["Ti", 0.4647, 0.5843, 0.6628], ["O", 0.9045, 0.996, 0.7496], ["O", 0.3045, 0.6187, 0.5292], ["O", 0.5332, 0.8769, 0.3417], ["O", 0.2152, 0.9547, 0.6977], ["Al", 0.0105, 0.2114, 0.8464], ["O", 0.3235, 0.4939, 0.2362], ["O", 0.165, 0.7979, 0.4903], ["O", 0.9839, 0.3164, 0.3859], ["O", 0.4316, 0.183, 0.6616], ["O", 0.0367, 0.3906, 0.7258], ["O", 0.1468, 0.2622, 0.7961], ["O", 0.5966, 0.7581, 0.5045], ["O", 0.6487, 0.01, 0.6861], ["O", 0.7012, 0.816, 0.2852], ["Ti", 0.8403, 0.4485, 0.6259], ["Ti", 0.7079, 0.8945, 0.7227], ["Ti", 0.2128, 0.5352, 0.2753], ["O", 0.6824, 0.4897, 0.7607], ["H", 0.9411, 0.7012, 0.2768], ["H", 0.4152, 0.52, 0.2474], ["H", 0.5929, 0.4613, 0.2618], ["H", 0.904, 0.7897, 0.2384], ["H", 0.1115, 0.4223, 0.8869], ["H", 0.1033, 0.7735, 0.8089], ["H", 0.513, 0.4983, 0.816], ["H", 0.358, 0.5915, 0.7577]]}, "structure_after_r2scan": {"lattice_angstrom": [[11.46, 0.0, 0.0], [-5.73, 9.924, 0.0], [0.0, 0.0, 23.639]], "sites_fractional": [["Mo", 0.1897, 0.6821, 0.0698], ["Se", 0.8562, 0.3462, 0.9997], ["Se", 0.8548, 0.3466, 0.1404], ["Mo", 0.3563, 0.0137, 0.0695], ["Se", 0.0232, 0.6809, 0.9991], ["Se", 0.0223, 0.68, 0.1401], ["Mo", 0.1893, 0.1801, 0.0702], ["Se", 0.8559, 0.8476, 0.9999], ["Se", 0.8559, 0.8463, 0.1403], ["Mo", 0.3565, 0.5139, 0.0704], ["Se", 0.0222, 0.1796, 0.0008], ["Se", 0.0233, 0.1807, 0.1412], ["Mo", 0.5229, 0.8468, 0.0699], ["Se", 0.189, 0.5137, 0.0004], ["Se", 0.1887, 0.5157, 0.1397], ["Mo", 0.5229, 0.3465, 0.0688], ["Se", 0.189, 0.0138, 0.9994], ["Se", 0.1897, 0.0133, 0.1402], ["Mo", 0.6892, 0.68, 0.0699], ["Se", 0.355, 0.347, 0.9993], ["Se", 0.3577, 0.3463, 0.1395], ["Mo", 0.8563, 0.0138, 0.0708], ["Se", 0.5225, 0.6798, 0.9997], ["Se", 0.5232, 0.6805, 0.1405], ["Mo", 0.6892, 0.1801, 0.0698], ["Se", 0.3567, 0.8472, 0.9993], ["Se", 0.3569, 0.8482, 0.1402], ["Mo", 0.8566, 0.5133, 0.0693], ["Se", 0.5231, 0.1797, 0.9989], ["Se", 0.5226, 0.1806, 0.1398], ["Mo", 0.0227, 0.8469, 0.0698], ["Se", 0.6901, 0.5142, 0.9989], ["Se", 0.69, 0.5124, 0.139], ["Mo", 0.0217, 0.3463, 0.0704], ["Se", 0.6905, 0.0136, 0.9998], ["Se", 0.6887, 0.0136, 0.1406], ["O", 0.9576, 0.0447, 0.862], ["Ti", 0.7016, 0.0932, 0.6157], ["Al", 0.2257, 0.9261, 0.436], ["O", 0.4137, 0.463, 0.8145], ["O", 0.2405, 0.705, 0.6874], ["O", 0.6483, 0.3971, 0.6468], ["O", 0.9282, 0.1606, 0.6589], ["O", 0.3902, 0.2362, 0.7648], ["O", 0.297, 0.9862, 0.5703], ["O", 0.2622, 0.5022, 0.6251], ["Ti", 0.1528, 0.2584, 0.4371], ["O", 0.02, 0.3268, 0.897], ["Ti", 0.9243, 0.8844, 0.4395], ["O", 0.2742, 0.3453, 0.3809], ["O", 0.693, 0.9779, 0.4321], ["Ti", 0.3065, 0.3491, 0.7609], ["Ti", 0.4521, 0.5971, 0.5343], ["O", 0.6011, 0.54, 0.2615], ["O", 0.2576, 0.2233, 0.4782], ["Ti", 0.8676, 0.6215, 0.7637], ["Ti", 0.8569, 0.356, 0.761], ["Ti", 0.7109, 0.8295, 0.5716], ["O", 0.552, 0.3357, 0.4181], ["O", 0.4324, 0.4947, 0.4739], ["Ti", 0.7167, 0.4077, 0.3858], ["O", 0.5413, 0.0549, 0.5961], ["O", 0.3087, 0.5234, 0.7276], ["Ti", 0.9835, 0.6745, 0.5242], ["O", 0.8852, 0.479, 0.8095], ["Ti", 0.7713, 0.3191, 0.5113], ["Ti", 0.2299, 0.6847, 0.4626], ["Al", 0.5724, 0.0427, 0.7485], ["O", 0.855, 0.925, 0.5087], ["O", 0.8382, 0.424, 0.4435], ["O", 0.7773, 0.7183, 0.5815], ["O", 0.3685, 0.0729, 0.4616], ["Ti", 0.1359, 0.4598, 0.555], ["Ti", 0.9743, 0.9438, 0.8088], ["O", 0.8273, 0.4979, 0.5528], ["Ti", 0.4539, 0.0364, 0.5255], ["O", 0.0932, 0.9465, 0.415], ["O", 0.0798, 0.2799, 0.5666], ["Ti", 0.0947, 0.1822, 0.622], ["Ti", 0.3923, 0.5231, 0.3984], ["O", 0.977, 0.0973, 0.4377], ["Ti", 0.8331, 0.0702, 0.4816], ["O", 0.8817, 0.7533, 0.8112], ["Ti", 0.1542, 0.5273, 0.676], ["Ti", 0.4677, 0.3254, 0.6055], ["O", 0.8935, 0.751, 0.2759], ["O", 0.89, 0.2622, 0.495], ["O", 0.0339, 0.4872, 0.6154], ["O", 0.3906, 0.971, 0.7591], ["O", 0.055, 0.5428, 0.5091], ["O", 0.8845, 0.7213, 0.6982], ["O", 0.6292, 0.9384, 0.7798], ["O", 0.738, 0.0175, 0.5562], ["Al", 0.2342, 0.825, 0.7273], ["Al", 0.0054, 0.4231, 0.4427], ["O", 0.782, 0.2786, 0.5985], ["O", 0.0347, 0.3988, 0.2742], ["Ti", 0.7152, 0.9255, 0.3402], ["Al", 0.4217, 0.2494, 0.4678], ["O", 0.4532, 0.423, 0.695], ["Ti", 0.9969, 0.2017, 0.729], ["O", 0.8873, 0.2137, 0.7914], ["Ti", 0.566, 0.3442, 0.7204], ["O", 0.265, 0.7105, 0.2758], ["O", 0.8023, 0.8399, 0.3822], ["Al", 0.2938, 0.0611, 0.758], ["Ti", 0.9125, 0.8141, 0.6336], ["Ti", 0.2564, 0.0526, 0.6276], ["O", 0.014, 0.7508, 0.5932], ["O", 0.9024, 0.7287, 0.4753], ["O", 0.6535, 0.2273, 0.7468], ["O", 0.7858, 0.8928, 0.6448], ["O", 0.8788, 0.4845, 0.7025], ["O", 0.496, 0.2772, 0.5378], ["O", 0.0575, 0.0025, 0.6221], ["O", 0.7713, 0.5693, 0.3561], ["O", 0.2959, 0.5661, 0.3411], ["O", 0.4369, 0.886, 0.4957], ["O", 0.7587, 0.3175, 0.3326], ["Ti", 0.3492, 0.7563, 0.3456], ["Ti", 0.698, 0.6612, 0.3178], ["O", 0.4767, 0.4906, 0.5918], ["O", 0.578, 0.7107, 0.7124], ["O", 0.532, 0.7189, 0.6053], ["O", 0.1441, 0.3988, 0.472], ["O", 0.0956, 0.7275, 0.7733], ["O", 0.3965, 0.6976, 0.4249], ["Al", 0.5384, 0.8415, 0.4559], ["O", 0.6266, 0.1685, 0.4952], ["O", 0.1212, 0.5831, 0.4092], ["O", 0.1654, 0.2445, 0.6955], ["O", 0.2844, 0.8376, 0.3947], ["O", 0.273, 0.2204, 0.6013], ["Ti", 0.8941, 0.2787, 0.3205], ["O", 0.5508, 0.6025, 0.3661], ["O", 0.817, 0.0935, 0.3126], ["O", 0.1511, 0.0005, 0.8009], ["Ti", 0.4569, 0.5812, 0.6622], ["O", 0.8985, 0.9923, 0.7484], ["O", 0.2985, 0.6134, 0.5281], ["O", 0.5295, 0.8699, 0.3428], ["O", 0.2088, 0.9526, 0.6969], ["Al", 0.999, 0.2115, 0.8468], ["O", 0.3246, 0.4774, 0.241], ["O", 0.1591, 0.7933, 0.489], ["O", 0.9761, 0.3101, 0.386], ["O", 0.426, 0.1802, 0.66], ["O", 0.0297, 0.3875, 0.7242], ["O", 0.1386, 0.2628, 0.7971], ["O", 0.5902, 0.7558, 0.5035], ["O", 0.644, 0.0092, 0.6859], ["O", 0.6995, 0.812, 0.2853], ["Ti", 0.8315, 0.4451, 0.6257], ["Ti", 0.7028, 0.8921, 0.7223], ["Ti", 0.2137, 0.5291, 0.2716], ["O", 0.6785, 0.4894, 0.7601], ["H", 0.9427, 0.7031, 0.2731], ["H", 0.4176, 0.5032, 0.2499], ["H", 0.5998, 0.4561, 0.256], ["H", 0.9013, 0.7962, 0.2402], ["H", 0.0073, 0.4011, 0.8868], ["H", 0.1023, 0.7665, 0.8102], ["H", 0.5112, 0.5112, 0.8154], ["H", 0.3485, 0.5884, 0.7579]]}, "definitions": "The barrier for holes is the channel's valence edge less the insulator's, and that for electrons is the insulator's conduction edge less the channel's. By our own rule, the glass's valence edge passes over one filled level for every 20 anions, which in oxides usually puts it 0.2 to 0.7 eV under the highest, and with nitrogen can put it further. Its conduction edge passes over up to as many empty levels that are spread over fewer than ten atoms.", "run_times": ["r²SCAN and HSE06 on the channel in our DFT code, 2 runs (3 to 12 atoms): 10 to 58 s each on 16 vCPUs (AMD EPYC).", "melt, quench and vibrations of the glass with PET-MAD, 6 runs (116 atoms): 2,775 to 2,867 s each on 4 vCPUs (AMD EPYC).", "r²SCAN relaxation of the glass in our DFT code, 6 runs (116 atoms): 217 to 786 s each on 16 vCPUs (AMD EPYC, Intel Xeon).", "levels of the glass in our DFT code, once with HSE06 and twice with dielectric-dependent PBE0, 6 runs (116 atoms): 371 to 501 s each on 16 vCPUs (AMD EPYC, Intel Xeon).", "melt and quench of the film with PET-MAD, 16 runs (128 atoms): 1,087 to 7,118 s each on 4 vCPUs (AMD EPYC, Intel Xeon).", "relaxation of the sheet on the film with PET-MAD and D3, 16 runs (164 atoms): 238 to 1,160 s each on 4 vCPUs (AMD EPYC, Intel Xeon).", "r²SCAN+rVV10 relaxation of the stack in our DFT code, 16 runs (164 atoms): 81 to 197 s each on 16 vCPUs (AMD EPYC, Intel Xeon)."]}